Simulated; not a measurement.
{"formula": "CaGeO3", "space_group": "P-1", "property": "point defect", "of": {"defect": "interstitial H"}, "method": {"name": "HSE06 supercell at one k-point, with the atoms relaxed from where r²SCAN left them after a search in PBEsol, and corrected for its size, with r²SCAN's changes of energy in a larger supercell of 150 atoms", "program": "VASP 6.6.1, with our DFT code for the band gap and the permittivities, and pydefect 0.10.1 for the correction", "known_error": "This sort of defect wasn't checked systematically, but donors' levels deeper than 0.1 eV were 0.3 eV from measured ones on average, and anion vacancies' 0.5 eV; those tests had no larger supercell and no relaxation in the hybrid."}, "notes": ["Charges from +1 to −1 were calculated, in a supercell of 60 atoms whose images lie 9.7 Å apart. There, at one mean-value k-point, away from Γ, VASP relaxed 40 defect structures with PBEsol, and then, with r²SCAN, the best at each charge that the defect held. A relaxation stops, often at its first step in the second functional, once it is predicted to gain under 4 meV more in the first or 8 meV in the second, and that gain is counted. One that runs out of steps may have up to 50 meV left. The size correction (after Kumagai and Oba) uses a static permittivity of 7.3 to 8.2 by axis.", "Only its likeliest places were calculated, so a lower one may have been missed. Only the nearest neighbours are listed, so longer bonds may be left out.", "The remaining notes are on the crystal's structure and ground state.", "A real form can lie above another if it is made at high pressure or temperature. DFT can also misrank two forms, as r²SCAN puts rutile above anatase, and hcp Co above bcc.", "The gap in r²SCAN is typically 20 to 30% too narrow, by our tests."], "caution": "Some of these results are doubtful; see the notes after them.", "structure": {"cell": {"a": 7.301, "b": 7.543, "c": 8.135, "alpha": 103.48, "beta": 94.69, "gamma": 90.11}, "sites": [["Ca", "2i", 0.0305, 0.2536, 0.0124], ["Ca", "2i", 0.2586, 0.9268, 0.7078], ["Ca", "2i", 0.2613, 0.426, 0.7084], ["Ge", "2i", 0.2221, 0.5558, 0.3223], ["Ge", "2i", 0.2251, 0.1063, 0.3184], ["Ge", "2i", 0.4466, 0.7738, 0.0945], ["O", "2i", 0.026, 0.5735, 0.192], ["O", "2i", 0.0278, 0.0239, 0.1883], ["O", "2i", 0.2252, 0.6373, 0.538], ["O", "2i", 0.2304, 0.1267, 0.5321], ["O", "2i", 0.2594, 0.3197, 0.2707], ["O", "2i", 0.2892, 0.7257, 0.9194], ["O", "2i", 0.3165, 0.2292, 0.904], ["O", "2i", 0.4186, 0.6296, 0.2387], ["O", "2i", 0.421, 0.9969, 0.2261]], "relaxed_in": "r²SCAN", "starting_structure": "a measured one from the Crystallography Open Database"}, "values": {"host_band_gap_eV": 5.49, "stable_charges": [1, -1], "transition_levels": [{"charges": "+1/-1", "above_valence_band_eV": 4.18, "below_conduction_band_eV": 1.31}]}, "ground_state": {"method": "r²SCAN", "program": "our DFT code", "energy_above_hull_meV_per_atom": 12, "magnetic_order": "none"}, "notes_on_the_results": {"notes": ["VASP then relaxed the perfect cell and four of the defect's structures in HSE06, on the same lattice. The perfect cell's atoms moved by up to 0.02 Å, which gained 0.04 eV, and the defect's structures were given the same moves beforehand. The valence-band top is the perfect cell's highest level, moved by r²SCAN's step from its k-point to the true top. The gap of 5.49 eV is HSE06's by our DFT code on r²SCAN's structure, plus the 0.07 eV by which relaxing widened it at the cell's k-point.", "With r²SCAN, VASP also relaxed the states that are stable or nearly so in a larger supercell, of 150 atoms whose images lie 12.3 Å apart, and corrected them likewise. That changed their energies by −0.01 eV at +1, −0.01 eV at 0 and +0.01 eV at −1. HSE06 wasn't run in that cell, and its energies at those charges are given the same changes.", "As the Fermi level rises through the gap, the defect's charge goes from +1 to −1. (+1/−1) lies 4.18 eV above the valence-band top and 1.31 eV below the conduction-band bottom. It takes more than one electron at once (negative U), and there the charge 0 lies 0.49 eV higher.", "Counting from the valence-band top, the study from r²SCAN's energies, in HSE06's gap of 5.42 eV on r²SCAN's structure, has (+1/0) at 3.84 eV; (0/−1) unsettled at 4.19 eV. That study's energy at a charge of 0 isn't plain r²SCAN's, whose self-interaction tends to spread a carrier. The trapped electron's energy is taken from its orbital, as calculated in the same structure without that carrier. Not all of that study's levels are settled.", "At a charge of +1, it has 1 O at 1.02 Å, and 2 O atoms have moved 0.9 Å off their sites. At a charge of −1, it has 2 Ge at 1.72 to 1.97 Å.", "The defect's own relaxation in HSE06 gained 0.04 eV at +1, 0.02 eV at 0 and 0.01 eV at −1. With self-interaction taken out, the study in r²SCAN traps an electron 1.58 eV from the conduction-band bottom, at a charge of 0. Methods can differ by half an eV or more on such a carrier, even on one structure.", "From H₂ gas at 1000 K and 1 bar, whatever else that would form, H⁺ costs −2.67 eV with the Fermi level at the valence-band top.", "The following capture's numbers are only for information, and aren't settled, since one of its two states isn't counted as stable. At a charge of −1 the defect can capture a hole from the valence-band top, which frees 3.69 eV. The atoms then rearrange, by 10.2 amu^½ Å in mass-weighted distance, and give 2.80 eV to phonons, so the emission peaks at 0.89 eV. Of that relaxation, 0.42 eV is the correction for the cell's size, mostly for the ions' polarisation beyond it. The motion and its forces are only those within the cell. An atom moves by 1.5 Å or more, so that distance is too long if a like site lies nearer. By the forces that set off that motion, the phonons' mean energy is 36 meV, and so the Huang–Rhys factor is 78. That makes the band 0.75 eV wide at half its height in the cold, and 0.96 eV at 300 K. The two states' parabolas cross 0.07 eV up, which is the classical barrier to capture without light. Any error in HSE06's gap passes into these energies. This capture is at the level (0/−1), 3.69 eV above the valence-band top and 1.80 eV below the conduction-band bottom. That isn't among the levels above, since the state at a charge of 0 misses being stable by 0.49 eV where it comes nearest. In that state, with one unpaired electron and 82% of the atoms' spin on one Ge and two O, it has 1 O at 1.00 Å, and 2 O atoms have moved 0.7 to 0.8 Å off their sites.", "HSE06 often makes so wide a gap too narrow, by a few tenths of an eV or, in the widest, by over 2 eV, so levels may lie further from one edge or both than is given, and one just inside the true gap may be missed.", "The remaining notes are on the crystal's structure and ground state.", "The crystal lies 12 meV per atom above another structure of this formula, one from the Materials Project in space group I4_1/a."]}, "run_times": {"this_property": ["Our DFT code, r²SCAN single point (30 atoms, 24 k-points): 8 s on 16 vCPUs (AMD EPYC).", "Our DFT code, HSE06 single point with band energies (30 atoms, 18 k-points, bands at 6 k-points): 3.8 min on 16 vCPUs (AMD EPYC).", "Our DFT code, r²SCAN single point with band energies (30 atoms, 48 k-points, bands at 4 k-points): 12 s on 16 vCPUs (AMD EPYC).", "Our DFT code, r²SCAN DFPT Γ-point phonons, permittivity and Born charges with their ground state (30 atoms, 24 k-points, further k-points of its own for the field's response): 2.0 min on 16 vCPUs (AMD EPYC).", "pydefect, finite-size charge corrections, 49 runs: 1 to 4 s each on 4 vCPUs, summing to 86 s.", "Its runs, timed or not, include those on the perfect crystal, and the semilocal search for the defect's structures."]}}